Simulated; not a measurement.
{"formula": "C8H2Cu2N12O", "space_group": "C2/c", "property": "orbital make-up of the electronic states", "method": {"name": "r²SCAN+rVV10, with Löwdin's projections of the states", "program": "our DFT code", "known_error": "In our tests on 61 crystals, our DFT code and VASP agreed within 0.05 eV on a centre and 1 point on a share nine times in ten, but another choice of orbitals often changes a share by 10 to 60% of itself, and typically moves a centre by 0.1 eV, or by 0.3 for an early metal's d and 0.7 for a metal's p."}, "notes": ["Our DFT code projects the states on free atoms' orbitals, made orthogonal by Löwdin's method, and our own script averages over energy, so counts and shares are approximate.", "A shell's centre is the mean energy of the middle 80% of its filled states, over all its element's atoms, and its marks are the means around their 10% and 90% points. Its count includes its share of the bonds, so a formally empty shell has one too.", "What a shell has below the lowest energy that is counted, as in the 2s bands of N, O and F, is left out, so its count can be short.", "Energies are from the valence-band top, and states are counted down to −12 eV. A shell may have gaps between its marks, so its centre is a mean and needn't be a level. Weight in a distant band can pull a mark far out, and the centre too.", "The shares of the highest filled and the lowest empty state are means over any states that are degenerate with them. Those within 0.3 eV can differ, since a flatter band nearby can outweigh that state.", "The rest of the states lies in shells that aren't named, such as most elements' outer s, or in no orbital, as between the atoms. Most metals' empty p shells aren't projected on, so their neighbours' counts and shares take in part of that weight.", "The remaining notes are on the crystal's structure and ground state.", "Without a U, the gap in r²SCAN+rVV10 of a compound with moments on an open d shell can be several times too narrow.", "r²SCAN+rVV10 can choose the wrong magnetic order, or give one to a crystal that really has none."], "caution": "The crystal's structure or ground state is in some doubt; see the notes after the results.", "values": {"filled_shells": {"Cu 3d": {"electrons_per_atom": 9.2, "centre_eV": -2.62, "lower_mark_eV": -5.6, "upper_mark_eV": -0.9}, "C 2p": {"electrons_per_atom": 1.8, "centre_eV": -4.82, "lower_mark_eV": -6.7, "upper_mark_eV": -2.6}, "O 2p": {"electrons_per_atom": 5.0, "centre_eV": -4.95, "lower_mark_eV": -8.2, "upper_mark_eV": -1.6}, "N 2p": {"electrons_per_atom": 3.5, "centre_eV": -4.06, "lower_mark_eV": -6.9, "upper_mark_eV": -1.0}, "H 1s": {"electrons_per_atom": 0.4, "centre_eV": -7.72, "lower_mark_eV": -8.3, "upper_mark_eV": -4.7}}, "shares_within_0.3_eV_of_the_valence_band_top_percent": {"Cu 3d": 61, "O 2p": 25, "N 2p": 9, "C 2p": 1, "the rest": 4}, "shares_within_0.3_eV_of_the_conduction_band_bottom_percent": {"Cu 3d": 62, "N 2p": 18, "C 2p": 4, "the rest": 16}, "shares_of_the_highest_filled_state_percent": {"Cu 3d": 60, "O 2p": 27, "N 2p": 7, "C 2p": 1, "the rest": 4}, "shares_of_the_lowest_empty_state_percent": {"Cu 3d": 64, "N 2p": 14, "C 2p": 6, "the rest": 16}, "other_spins_edge_below_the_valence_band_top_eV": 0.41, "other_spins_edge_above_the_conduction_band_bottom_eV": 3.22, "top_and_bottom_have_opposite_spins": false}, "structure": {"cell": {"a": 21.516, "b": 6.778, "c": 8.756, "beta": 99.92}, "sites": [["Cu", "4a", 0, 0, 0], ["Cu", "4c", 0.25, 0.25, 0], ["C", "8f", 0.0602, 0.3703, 0.1703], ["C", "8f", 0.1306, 0.4531, 0.8487], ["C", "8f", 0.1342, 0.0918, 0.4602], ["C", "8f", 0.2076, 0.1512, 0.3053], ["O", "4e", 0, 0.8665, 0.25], ["N", "8f", 0.0372, 0.2452, 0.0887], ["N", "8f", 0.0784, 0.4786, 0.7552], ["N", "8f", 0.0873, 0.1058, 0.5101], ["N", "8f", 0.1741, 0.4112, 0.9421], ["N", "8f", 0.1882, 0.0641, 0.4193], ["N", "8f", 0.2313, 0.2215, 0.2083], ["H", "8f", 0.0349, 0.2252, 0.7502]], "relaxed_in": "r²SCAN+rVV10", "starting_structure": "a measured one from the Crystallography Open Database"}, "ground_state": {"method": "r²SCAN+rVV10", "program": "our DFT code", "energy_above_hull_meV_per_atom": 391, "magnetic_order": "ferromagnetic", "kind_of_order_is_decided_in_this_method": false}, "notes_on_the_results": {"notes": ["The remaining notes are on the crystal's structure and ground state.", "The magnetic order is undecided, since the lowest states are too close to rank with confidence.", "The gap depends on the order: in r²SCAN+rVV10 and on the same k-points, another state, with opposed spins and no net moment, has a gap that is 0.18 eV wider."]}, "run_times": {"this_property": ["Our DFT code, r²SCAN+rVV10 single point with density of states (50 atoms, 48 k-points, 567-point k-mesh for the density of states, spin-polarised): 5.4 min on 16 vCPUs (AMD EPYC)."]}}